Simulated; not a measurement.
{"formula": "Tl2Np2ZrSe6", "space_group": "C2/m", "property": "orbital make-up of the electronic states", "method": {"name": "r²SCAN+rVV10, with Löwdin's projections of the states", "program": "our DFT code", "known_error": "In our tests on 61 crystals, our DFT code and VASP agreed within 0.05 eV on a centre and 1 point on a share nine times in ten, but another choice of orbitals often changes a share by 10 to 60% of itself, and typically moves a centre by 0.1 eV, or by 0.3 for an early metal's d and 0.7 for a metal's p."}, "notes": ["Our DFT code projects the states on free atoms' orbitals, made orthogonal by Löwdin's method, and our own script averages over energy, so counts and shares are approximate.", "A shell's centre is the mean energy of the middle 80% of its filled states, over all its element's atoms, and its marks are the means around their 10% and 90% points. Its count includes its share of the bonds, so a formally empty shell has one too.", "Energies are from the valence-band top, and states are counted down to −12 eV, or −17 for Tl 6s, Tl 6p, Np 6d, Zr 4d and Se 4p. A shell may have gaps between its marks, so its centre is a mean and needn't be a level. Weight in a distant band can pull a mark far out, and the centre too.", "In reality the 5f states of Np are much changed by spin–orbit coupling and by correlation, which are left out, so their figures are only a rough guide.", "The shares of the highest filled and the lowest empty state are means over any states that are degenerate with them. Those within 0.3 eV can differ, since a flatter band nearby can outweigh that state.", "The rest of the states lies in shells that aren't named, such as most elements' outer s, or in no orbital, as between the atoms. Most metals' empty p shells aren't projected on, so their neighbours' counts and shares take in part of that weight.", "The d shell of Np is wide enough to take in part of the neighbours' states, so its weight in the filled states can be too high.", "These states are calculated without spin–orbit coupling, which would split Se 4p and Tl 6p.", "The remaining notes are on the crystal's structure and ground state.", "A partly filled 5f shell has several states in r²SCAN, and a calculation can end in one that is up to 0.1 eV per atom above the lowest, with another gap and another ranking of the magnetic orders.", "The ground state's moments on neptunium are the spins alone, without the orbital moments that spin–orbit coupling brings. The real moments on neptunium, and their order, may be quite different, or they may vanish.", "r²SCAN puts the filled 5f levels of neptunium too high and the empty ones too low, so the real gap may be much wider than r²SCAN's.", "With spin–orbit coupling a gap in r²SCAN+rVV10 is usually too narrow, so it needn't be nearer the real one than the gap without.", "r²SCAN+rVV10 can choose the wrong magnetic order, or give one to a crystal that really has none."], "caution": "The crystal's structure or ground state is in some doubt; see the notes after the results.", "structure": {"cell": {"a": 7.155, "b": 12.312, "c": 8.005, "beta": 107.84}, "sites": [["Tl", "4g", 0, 0.1715, 0], ["Np", "4h", 0, 0.3332, 0.5], ["Zr", "2c", 0, 0, 0.5], ["Se", "4i", 0.2401, 0, 0.2929], ["Se", "8j", 0.228, 0.1555, 0.7054]], "relaxed_in": "r²SCAN+rVV10", "starting_structure": "a calculated one from the Alexandria database"}, "values": {"filled_shells": {"Tl 6s": {"electrons_per_atom": 1.9, "centre_eV": -5.29, "lower_mark_eV": -6.6, "upper_mark_eV": -1.9}, "Tl 6p": {"electrons_per_atom": 0.9, "centre_eV": null, "lower_mark_eV": null, "upper_mark_eV": -2.3}, "Np 6d": {"electrons_per_atom": 2.0, "centre_eV": null, "lower_mark_eV": null, "upper_mark_eV": -2.0}, "Np 5f": {"electrons_per_atom": 4.2, "centre_eV": -0.89, "lower_mark_eV": -2.2, "upper_mark_eV": -0.4}, "Zr 4d": {"electrons_per_atom": 2.6, "centre_eV": null, "lower_mark_eV": null, "upper_mark_eV": -1.7}, "Se 4p": {"electrons_per_atom": 4.5, "centre_eV": -3.11, "lower_mark_eV": -4.7, "upper_mark_eV": -1.9}}, "shares_within_0.3_eV_of_the_valence_band_top_percent": {"Np 5f": 62, "Se 4p": 29, "Np 6d": 4, "Zr 4d": 3, "Tl 6p": 1, "the rest": 1}, "shares_within_0.3_eV_of_the_conduction_band_bottom_percent": {"Zr 4d": 41, "Np 6d": 30, "Se 4p": 12, "Np 5f": 8, "Tl 6p": 3, "the rest": 6}, "shares_of_the_highest_filled_state_percent": {"Np 5f": 56, "Se 4p": 40, "Np 6d": 2, "Tl 6p": 1, "the rest": 1}, "shares_of_the_lowest_empty_state_percent": {"Zr 4d": 39, "Np 6d": 35, "Se 4p": 12, "Np 5f": 3, "Tl 6p": 2, "the rest": 9}, "other_spins_edge_below_the_valence_band_top_eV": 0.95, "other_spins_edge_above_the_conduction_band_bottom_eV": 0.25, "top_and_bottom_have_opposite_spins": false}, "ground_state": {"method": "r²SCAN+rVV10", "program": "our DFT code", "energy_above_hull_meV_per_atom": null, "magnetic_order": "ferromagnetic", "kind_of_order_is_decided_in_this_method": false}, "notes_on_the_results": {"notes": ["Part of Tl 6p lies far down, among the s bands, which pull its lower mark down to −13.2 eV, and can pull its centre too, which comes out at −5.11 eV, so neither is given as a value.", "Part of Np 6d lies far down, among the s bands, which pull its lower mark down to −13.2 eV, and can pull its centre too, which comes out at −4.54 eV, so neither is given as a value.", "Part of Zr 4d lies far down, among the s bands, which pull its lower mark down to −8.9 eV, and can pull its centre too, which comes out at −3.56 eV, so neither is given as a value.", "The remaining notes are on the crystal's structure and ground state.", "The magnetic order is undecided, since the lowest states are too close to rank with confidence.", "A run with spin–orbit coupling can settle in several states, so it was started both afresh and from the saved density of a run without the coupling. The start from the density gives the values with the coupling, since it ended 30 meV per Np atom below the fresh start, which had a gap of 0.28 eV. These starts can't rule out a still lower state. Each run that read the density was on our DFT code, and its time includes a repeat of the run that saved it."]}, "run_times": {"this_property": ["Our DFT code, r²SCAN+rVV10 single point with density of states (11 atoms, 100 k-points, 800-point k-mesh for the density of states, spin-polarised): 3.9 min on 16 vCPUs (Intel Xeon)."]}}